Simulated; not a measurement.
{"formula": "Rh5CuAl6", "space_group": "Immm", "property": "relaxed structure and formation energy", "method": {"name": "r²SCAN", "program": "dft", "known_error": "On alloys and other crystals with few anions or none in our tests, it missed measured formation enthalpies by 0.05 eV per atom and volumes by 1.5% on average. Its competing phases and elements may have used any of our builds. Put on one zero, their energies agreed within 0.13 meV per atom in nine of ten, but about one magnetic run in fifty ended in another state."}, "notes": ["A learned potential took the relaxation's first steps, and DFT finished it. No distortion of lower symmetry was looked for, except any that an order of spins or orbitals brings, so the crystal may be unstable against one.", "The hull is built from a list of measured and predicted phases of these elements, in the same method. Most of those were relaxed by a learned potential and then loosely by DFT, which in a few left the potential's cell as it was.", "In our tests the cohesive energies of 22 transition metals missed by 0.4 eV per atom on average, and a compound carries its elements' errors in proportion.", "The states at the Fermi level are averaged over about 0.1 eV.", "A label such as Rh1 counts that element's sites, in the structure's order.", "The formation energy is relative to fcc Rh, fcc Cu and fcc Al.", "Our list of phases has no other structure of this formula, so none was compared."], "values": {"formation_energy_eV_per_atom": -0.994, "energy_above_hull_meV_per_atom": 35, "cohesive_energy_eV_per_atom": 5.38, "band_gap_eV": 0.0, "states_at_fermi_level_per_eV_per_atom": 0.3, "unenhanced_sommerfeld_coefficient_mJ_per_K2_per_mol_of_atoms": 0.7, "density_g_per_cm3": 7.75, "volume_Å3_per_atom": 13.2, "magnetic_order": "none", "dimensions_of_bonding": 3, "is_polar": false, "nearest_neighbours_Å": {"Cu–Al": 2.56, "Rh–Al": 2.57}, "neighbours": {"Rh1": "8 Al at 2.59 Å, 2 Cu at 2.93 Å and 4 Rh at 2.98 Å", "Rh2": "8 Al (6 at 2.57 and 2 at 2.59 Å), 4 Rh (2 at 2.93 and 2 at 3.01 Å) and 2 Cu at 3.02 Å", "Rh3": "8 Al (2 at 2.57, 4 at 2.58 and 2 at 2.60 Å) and 6 Rh (2 at 2.93, 2 at 2.98 and 2 at 3.01 Å)", "Cu": "8 Al (4 at 2.56 and 4 at 2.58 Å) and 6 Rh (2 at 2.93 and 4 at 3.02 Å)", "Al1": "2 Cu at 2.56 Å, 6 Rh (2 at 2.57 and 4 at 2.59 Å) and 6 Al (1 at 2.89, 1 at 2.97 and 4 at 3.01 Å)", "Al2": "7 Rh at 2.57 to 2.60 Å, 1 Cu at 2.58 Å and 6 Al at 2.91 to 3.01 Å"}, "lowest_mixture_of_other_formulas": [{"formula": "RhAl", "space_group": "Pm-3m", "share_of_atoms": 0.667, "formation_energy_eV_per_atom": -1.167, "structure_is_from": "the Materials Project"}, {"formula": "RhCuAl2", "space_group": "Cmme", "share_of_atoms": 0.333, "formation_energy_eV_per_atom": -0.754, "structure_is_by_analogy": true}], "energy_above_that_mixture_meV_per_atom": 35}, "structure": {"cell": {"a": 4.238, "b": 5.857, "c": 12.768}, "sites": [["Rh", "2a", 0, 0, 0], ["Rh", "4i", 0, 0, 0.3319], ["Rh", "4j", 0.5, 0, 0.1639], ["Cu", "2d", 0.5, 0, 0.5], ["Al", "4h", 0, 0.2466, 0.5], ["Al", "8l", 0, 0.2513, 0.167]], "relaxed_in": "r²SCAN", "before_relaxation": {"source": "a calculated one from the Alexandria database", "space_group": "Immm", "cell": {"a": 4.282, "b": 5.899, "c": 12.906}, "sites": [["Rh", "2a", 0, 0, 0], ["Rh", "4i", 0, 0, 0.3325], ["Rh", "4j", 0.5, 0, 0.1637], ["Cu", "2d", 0.5, 0, 0.5], ["Al", "4h", 0, 0.2471, 0.5], ["Al", "8l", 0, 0.2511, 0.1673]]}}, "notes_on_the_results": {"notes": ["No lower state came from starting with parallel spins."]}, "run_times": {"relaxation_and_ground_state": ["The learned potential PET-MAD, first guess at the structure, which DFT may not use (12 atoms): 10 s on 4 vCPUs (AMD EPYC).", "r²SCAN single point, 5 runs (12 atoms): from 8 s (192 k-points, light settings) to 16 s (540 k-points) on 4 vCPUs (AMD EPYC), summing to 66 s.", "r²SCAN relaxation (12 atoms, 243 k-points, 5 steps): 9 s on 16 vCPUs (AMD EPYC).", "r²SCAN single point with band energies (12 atoms, 320 k-points, bands at 233 k-points): 14 s on 16 vCPUs (AMD EPYC).", "Together these used 11 vCPU-minutes."]}}